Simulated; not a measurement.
{"formula": "CoPd2O6", "space_group": "P-31m", "property": "orbital make-up of the electronic states", "method": {"name": "r²SCAN+U+rVV10 (U = 2.3 eV on Co), with Löwdin's projections of the states", "program": "our DFT code", "known_error": "In our tests on eleven compounds of Cr to Ni, VASP's U, which acts on other orbitals than our DFT code's, gave the d states 1 to 9 points more of the valence edge, in one made the lowest empty state another band's, and moved the d states' centre up by up to 0.4 eV and the anion's p down by up to 0.6 in the five where those were compared, while another choice of orbitals often changes a share by 10 to 60% of itself."}, "notes": ["Our DFT code projects the states on free atoms' orbitals, made orthogonal by Löwdin's method, and our own script averages over energy, so counts and shares are approximate.", "A shell's centre is the mean energy of the middle 80% of its filled states, over all its element's atoms, and its marks are the means around their 10% and 90% points. Its count includes its share of the bonds, so a formally empty shell has one too.", "What a shell has below the lowest energy that is counted, as in the 2s bands of N, O and F, is left out, so its count can be short.", "Energies are from the valence-band top, and states are counted down to −12 eV. A shell may have gaps between its marks, so its centre is a mean and needn't be a level. Weight in a distant band can pull a mark far out, and the centre too.", "The U lowers the filled states of the shell that it acts on and raises the empty ones, so these figures depend on its size.", "The shares of the highest filled and the lowest empty state are means over any states that are degenerate with them. Those within 0.3 eV can differ, since a flatter band nearby can outweigh that state.", "The rest of the states lies in shells that aren't named, such as most elements' outer s, or in no orbital, as between the atoms. Most metals' empty p shells aren't projected on, so their neighbours' counts and shares take in part of that weight.", "The remaining notes are on the crystal's structure and ground state.", "In our tests on oxides, the gap in r²SCAN with a U missed measured ones by 0.5 eV on average, and was about as often too wide as too narrow.", "r²SCAN+U+rVV10 can choose the wrong magnetic order, or give one to a crystal that really has none."], "caution": "The crystal's structure or ground state is in some doubt; see the notes after the results.", "structure": {"cell": {"a": 5.148, "c": 4.226}, "sites": [["Co", "1a", 0, 0, 0], ["Pd", "2c", "1/3", "2/3", 0], ["O", "6k", 0.3193, 0, 0.2248]], "relaxed_in": "r²SCAN+U+rVV10 (U = 2.3 eV on Co)", "starting_structure": "a calculated one from the Alexandria database"}, "values": {"filled_shells": {"Co 3d": {"electrons_per_atom": 6.9, "centre_eV": -3.54, "lower_mark_eV": -6.1, "upper_mark_eV": -1.1}, "Pd 4d": {"electrons_per_atom": 7.8, "centre_eV": -3.59, "lower_mark_eV": -6.4, "upper_mark_eV": -0.7}, "O 2p": {"electrons_per_atom": 4.7, "centre_eV": -3.2, "lower_mark_eV": -6.2, "upper_mark_eV": -0.7}}, "shares_within_0.3_eV_of_the_valence_band_top_percent": {"O 2p": 62, "Pd 4d": 29, "Co 3d": 7, "the rest": 3}, "shares_within_0.3_eV_of_the_conduction_band_bottom_percent": {"Co 3d": 51, "O 2p": 32, "Pd 4d": 13, "the rest": 4}, "shares_of_the_highest_filled_state_percent": {"O 2p": 64, "Pd 4d": 29, "Co 3d": 4, "the rest": 3}, "shares_of_the_lowest_empty_state_percent": {"Co 3d": 41, "Pd 4d": 27, "O 2p": 25, "the rest": 7}}, "ground_state": {"method": "r²SCAN+U+rVV10", "program": "our DFT code", "energy_above_hull_meV_per_atom": 100, "magnetic_order": "antiferromagnetic"}, "notes_on_the_results": {"notes": ["The remaining notes are on the crystal's structure and ground state.", "The electrons with a U may settle in several states, and this is the lowest that a search found in this cell."]}, "run_times": {"this_property": ["Our DFT code, r²SCAN+U+rVV10 single point with density of states (18 atoms, 96 k-points, 1,053-point k-mesh for the density of states, spin-polarised): 73 s on 16 vCPUs (AMD EPYC)."]}}